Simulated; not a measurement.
{"film": "amorphous In–Ga–Zn oxide (In:Ga:Zn = 4:2:3)", "defect": "an oxygen vacancy", "method": "Plane-wave PAW DFT in VASP 6.6.1, with the potentials In_d, Ga_d_GW, Zn, O and H, at 450 eV, in a periodic amorphous cell of about 72 metal atoms, made self-consistent at the one k-point (¼, ¼, ¼). Each run begins with a rough one in PBEsol, which in a charged cell gives a BRMIX warning, as it starts from neutral atoms. Every run is a single point at a structure that r²SCAN relaxed in our DFT code, in a cell that a learned potential had quenched. A defect's structure is a minimum from a search about one site. It needn't be the lowest there, nor its charge the stable one. The cell has one defect for about 100 O, and a uniform background cancels any charge. Its O are matched to the perfect film's by the least movement, which also names any vacant site, and a distance from the defect is from the nearest of that site and its H. r²SCAN and LAK are meta-GGAs, and HSE06 is a screened hybrid. A shift is a core electron's binding energy, as XPS sees it, less its element's mean in the perfect cell. An initial-state shift has no hole, and is that of the depth of r²SCAN's 1s level, for the metals too. A shift with the hole comes from the cost in total energy of taking an electron from one atom's O 1s, In 3d, Ga 2p or Zn 2p shell and out of the cell, while the valence electrons relax, without spin, and the atoms and the other core electrons are held. That cost less the 1s level's depth is set against its mean over eight O, or two atoms of that metal, drawn at random from the perfect cell, and the difference is added to the initial-state shift. A defect's cell is aligned with the perfect one on the levels of the half of the atoms that lie furthest from the defect. The atoms described are any hydroxyl's O, the nearest metal to any H on metal and, where electrons are trapped, the nearby metal or pair of metals whose spheres gain most s electrons in r²SCAN. Beside an H, those must also match the metals that hold the electrons in our DFT code. If that leaves no O or no metal, the most changed one is added, which is that within 4 Å whose 1s level the defect moves most, up or down. In, Ga and Zn count as bonded to O within 2.65, 2.35 and 2.5 Å, and to H within 2.45, 2.2 and 2.25, and H to O within 1.3.", "film's_making": "The film is modelled by 6 cubic, periodic and stoichiometric cells of 168 atoms, with no surface and no hydrogen of their own. A learned potential cooled each from a melt, at 10 K/ps from 1,900 to 700 K, at no pressure. 2 more of this film's cells were dropped for beginning to crystallise. r²SCAN relaxed the cells to zero pressure, though a cube keeps a shear stress of about 1 GPa, and aged them: it put a vacancy (neutral, and +2) or a proton at each O, or a hydride beside each metal atom, relaxed, undid that and relaxed again, and kept any form that was over 0.04 eV lower with no O–O or metal–metal bond. A wider search can still find lower ones. A sputtered or ALD film isn't made so, and its structure may differ.", "known_errors": "An initial-state shift can have the wrong sign beside a defect: in our first 450 or so defects, r²SCAN's hole added 0.4 to 1.0 eV at a hydroxyl, and took 0.3 to 1.0 eV from a metal with trapped electrons, 0.2 ± 0.1 from a hydride's metal and 0.1 ± 0.2 from an O beside a vacancy. Beside a charged defect that was alone, with no free carriers, the shifts would be roughly 0.2 eV higher for each positive charge and lower for each negative one, which can be 100% of them, and that isn't added. The few drawn atoms leave the zero of the shifts with a hole unsure by about 0.04 eV, or 8% of a shift of 0.5 eV. In five defects' cells, a cutoff of 600 eV or four k-points moved r²SCAN's shifts by at most 0.01 eV, or 2% of their mean size. Between gases, such shifts were within about 5% of those of PySCF with all electrons, though each metal had only two or three gases. No larger cell was tried, and no second code has repeated a film.", "lab_check": "Against hydroxyls' measured O 1s shifts in eight crystalline hydroxides and oxyhydroxides, r²SCAN's were 14% (0.16 eV) off on average, mostly too small, which passes our bar of 25%. LAK's and HSE06's were 12% off. In amorphous InGaZnO₄, ZnGa₂O₄ and ZnAl₂O₄, seven separations of O 1s from a metal's line, less the same in that metal's own oxide, were 92% (0.23 eV) off in r²SCAN, which misses that bar, though the sources themselves scatter by 0.1 to 0.3 eV. The shifts of metal–metal bonds in GaSe and InSe had the right sign and were 33% too small, but are too few for a test. No shift at a vacancy or a hydride was checked.", "series": "XPS shifts: oxygen vacancies in amorphous In–Ga–Zn oxide (In:Ga:Zn = 4:2:3)", "cell": {"name": "cell 1, site 167", "atoms_with_no_defect": "In32 Ga16 Zn24 O96", "side_Å": 12.83, "film's_density_g/cm³": 6.04}, "charge": "0", "metals_about_the_vacant_site_in_the_perfect_film": "In2Ga", "atoms_within_4_Å_of_the_defect_or_described_below,_by_their_numbers_in_this_cell,_xyz_in_Å": "the vacant site: 0.00 0.00 0.00; Ga 38: 1.28 0.18 -0.92; In 27: -1.26 -1.14 -0.47; In 10: 0.48 -0.08 1.86; O 88: 2.10 1.08 0.53; O 90: -1.15 1.99 -1.42; O 160: -0.65 1.72 2.09; O 105: 2.38 -1.26 -1.14; O 111: -0.96 -1.02 -2.63; O 125: 0.37 -2.93 -0.40; O 141: -2.58 -0.51 1.47; O 128: 1.34 1.08 -2.53; In 11: -0.75 3.03 0.36; O 157: 2.11 -1.60 1.81; Ga 33: 2.08 -2.50 0.18; O 142: -3.24 -0.03 -1.09; In 30: -0.72 0.98 -3.28; O 153: -0.32 -1.58 3.12; O 150: -2.15 -2.88 0.33; Zn 70: -2.67 1.36 2.00; Ga 35: -2.99 1.83 -1.41; O 112: 2.06 0.76 3.22; O 130: -2.89 2.58 0.52", "atoms": [{"line": "O 1s of atom 88", "is": "the most changed O within 4 Å", "neighbours_(and_how_many_O_each_metal_has)": "Ga at 1.90 Å (3 O), In at 2.07 Å (5 O), In at 2.33 Å (6 O), In at 2.40 Å (5 O)", "from_the_defect_Å": 2.42, "in_the_perfect_film": "Ga at 1.87 Å (4 O), In at 2.04 Å (5 O), In at 2.19 Å (6 O)", "moved_from_there_Å": 0.4, "initial-state_shift_in_r²SCAN_eV": 0.46, "of_which_the_change_from_the_perfect_film_eV": 0.2, "shift_with_the_hole_eV": {"r²SCAN": 0.31, "LAK": 0.33, "HSE06": 0.34}}, {"line": "In 3d of atom 27", "is": "a metal with a share of the trapped electrons", "neighbours": "O at 2.11, 2.18, 2.35, 2.42 and 2.43 Å; nearest metal Ga at 2.90 Å", "from_the_defect_Å": 1.76, "in_the_perfect_film": "O at 2.09, 2.09, 2.13, 2.28, 2.36 and 2.51 Å; nearest metal Ga at 3.09 Å", "moved_from_there_Å": 0.32, "s_electrons_gained_in_r²SCAN": 0.09, "initial-state_shift_in_r²SCAN_eV": 0.47, "of_which_the_change_from_the_perfect_film_eV": 0.41, "shift_with_the_hole_eV": {"r²SCAN": -0.07, "LAK": -0.05, "HSE06": -0.08}}, {"line": "Ga 2p of atom 38", "is": "a metal with a share of the trapped electrons", "neighbours": "O at 1.82, 1.84 and 1.90 Å; nearest metal In at 2.90 Å", "from_the_defect_Å": 1.59, "in_the_perfect_film": "O at 1.81, 1.82, 1.84 and 1.87 Å; nearest metal Ga at 3.01 Å", "moved_from_there_Å": 0.31, "s_electrons_gained_in_r²SCAN": 0.05, "initial-state_shift_in_r²SCAN_eV": 0.51, "of_which_the_change_from_the_perfect_film_eV": 0.51, "shift_with_the_hole_eV": {"r²SCAN": -0.06, "LAK": -0.08, "HSE06": -0.03}}], "other_atoms_within_4_Å": {"columns": "the atom (and its neighbours), its distance from the defect in Å, its initial-state shift in r²SCAN, and the change in that from the perfect film, in eV", "rows": ["In 10 (5 O) 1.92 0.55 0.33", "O 90 (In2Ga) 2.70 -0.32 0.18", "O 160 (In3Zn) 2.78 0.31 0.08", "O 105 (Ga2Zn) 2.92 -0.12 0.00", "O 111 (In3) 2.98 -0.30 0.07", "O 125 (InGa2Zn) 2.98 0.12 -0.16", "O 141 (In2Zn2) 3.01 -0.07 0.08", "O 128 (In3Ga) 3.06 0.38 -0.04", "In 11 (5 O) 3.14 0.21 0.04", "O 157 (In2Ga2, was In2Ga) 3.21 0.37 0.07", "Ga 33 (4 O) 3.26 -0.14 -0.02", "O 142 (InGa2Zn) 3.42 0.13 -0.02", "In 30 (6 O) 3.50 -0.01 0.02", "O 153 (In2Ga) 3.51 0.04 -0.08", "O 150 (InGaZn) 3.61 -0.39 -0.09", "Zn 70 (4 O) 3.61 -0.13 0.04", "Ga 35 (5 O) 3.78 -0.16 0.11", "O 112 (In3Zn) 3.90 0.13 -0.07", "O 130 (In2GaZn) 3.91 0.02 0.09"]}, "initial-state_shifts_in_r²SCAN_of_the_cell's_95_O": {"mean_change_from_the_perfect_film_of_the_14_within_4_Å_eV": 0.02, "greatest_eV": {"here": 0.67, "at_the_same_sites_in_the_perfect_film": 0.69}, "number_over_+0.8_eV": {"here": 0, "at_the_same_sites_in_the_perfect_film": 0}}, "mean_seconds_for_one_hole_on_16_vCPUs,_with_the_last_two_starting_from_r²SCAN's_orbitals": {"the start in PBEsol": 243, "r²SCAN": 411, "LAK": 470, "HSE06": 2724}, "run_times": ["r²SCAN ground state, with core levels and field gradients, in VASP, 2 runs (167 to 168 atoms): 425 to 836 s each on 16 vCPUs (AMD EPYC, Intel Xeon).", "single points with a core hole in r²SCAN, then LAK, then HSE06, in VASP, 3 runs (167 atoms): 3,416 to 4,652 s each on 16 vCPUs (AMD EPYC, Intel Xeon).", "LAK ground state, with core levels and field gradients, in VASP (167 atoms): 698 s on 16 vCPUs (Intel Xeon).", "HSE06 ground state, with core levels and field gradients, in VASP (167 atoms): 2,846 s on 16 vCPUs (Intel Xeon)."]}